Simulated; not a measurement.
{"formula": "TaSe4Cl6", "space_group": "P-1", "property": "orbital make-up of the electronic states", "method": {"name": "r²SCAN+rVV10, with Löwdin's projections of the states", "program": "our DFT code", "known_error": "In our tests on 61 crystals, our DFT code and VASP agreed within 0.05 eV on a centre and 1 point on a share nine times in ten, but another choice of orbitals often changes a share by 10 to 60% of itself, and typically moves a centre by 0.1 eV, or by 0.3 for an early metal's d and 0.7 for a metal's p."}, "notes": ["Our DFT code projects the states on free atoms' orbitals, made orthogonal by Löwdin's method, and our own script averages over energy, so counts and shares are approximate.", "A shell's centre is the mean energy of the middle 80% of its filled states, over all its element's atoms, and its marks are the means around their 10% and 90% points. Its count includes its share of the bonds, so a formally empty shell has one too.", "Energies are from the valence-band top, and states are counted down to −17 eV. A shell may have gaps between its marks, so its centre is a mean and needn't be a level. Weight in a distant band can pull a mark far out, and the centre too.", "The shares of the highest filled and the lowest empty state are means over any states that are degenerate with them. Those within 0.3 eV can differ, since a flatter band nearby can outweigh that state.", "The rest of the states lies in shells that aren't named, such as most elements' outer s, or in no orbital, as between the atoms. Most metals' empty p shells aren't projected on, so their neighbours' counts and shares take in part of that weight.", "These states are calculated without spin–orbit coupling, which would split Se 4p and Ta 5d.", "The remaining notes are on the crystal's structure and ground state.", "r²SCAN+rVV10 can choose the wrong magnetic order, or give one to a crystal that really has none."], "caution": "The crystal's structure or ground state is in some doubt; see the notes after the results.", "structure": {"cell": {"a": 7.226, "b": 7.236, "c": 8.797, "alpha": 57.52, "beta": 65.13, "gamma": 52.44}, "sites": [["Ta", "1a", 0, 0, 0], ["Se", "2i", 0.3654, 0.397, 0.7048], ["Se", "2i", 0.3529, 0.7851, 0.5066], ["Cl", "2i", 0.0164, 0.214, 0.1203], ["Cl", "2i", 0.112, 0.6394, 0.2674], ["Cl", "2i", 0.4024, 0.8663, 0.8736]], "relaxed_in": "r²SCAN+rVV10", "starting_structure": "a calculated one from the Open Quantum Materials Database"}, "values": {"filled_shells": {"Ta 5d": {"electrons_per_atom": 3.2, "centre_eV": null, "lower_mark_eV": null, "upper_mark_eV": -4.1}, "Se 4p": {"electrons_per_atom": 3.8, "centre_eV": -3.83, "lower_mark_eV": null, "upper_mark_eV": -1.2}, "Cl 3p": {"electrons_per_atom": 5.3, "centre_eV": -3.76, "lower_mark_eV": -5.6, "upper_mark_eV": -2.4}}, "shares_within_0.3_eV_of_the_valence_band_top_percent": {"Se 4p": 95, "Cl 3p": 3, "Ta 5d": 1, "the rest": 1}, "shares_within_0.3_eV_of_the_conduction_band_bottom_percent": {"Se 4p": 69, "Ta 5d": 22, "Cl 3p": 6, "the rest": 4}, "shares_of_the_highest_filled_state_percent": {"Se 4p": 95, "Cl 3p": 3, "Ta 5d": 1, "the rest": 1}, "shares_of_the_lowest_empty_state_percent": {"Se 4p": 59, "Ta 5d": 31, "Cl 3p": 6, "the rest": 5}}, "ground_state": {"method": "r²SCAN+rVV10", "program": "our DFT code", "energy_above_hull_meV_per_atom": 36, "magnetic_order": "antiferromagnetic"}, "notes_on_the_results": {"notes": ["Part of Ta 5d lies far down, among the s bands, which pull its lower mark down to −14.2 eV, and can pull its centre too, which comes out at −5.84 eV, so neither is given as a value.", "Part of Se 4p lies far down, among the s bands, which pull its lower mark down to −7.8 eV, so that isn't given as a value.", "The remaining notes are on the crystal's structure and ground state.", "The crystal's relaxation moved far from the starting structure.", "Each spin is spread over several atoms or lies between them. The spin density's absolute value adds up to 1.04 μB per formula unit, and the moments within atomic spheres, without their signs, to 0.53. The state that counts as parallel spins has a net moment of 1.00 μB per formula unit.", "In r²SCAN+rVV10, a gap as narrow as this crystal's is often half the real one, or less.", "Another opposed order of its spins, which wasn't relaxed, may lie as low, and would have somewhat different moments and bands."]}, "run_times": {"this_property": ["Our DFT code, r²SCAN+rVV10 single point with density of states (22 atoms, 48 k-points, 320-point k-mesh for the density of states, spin-polarised): 3.9 min on 16 vCPUs (Intel Xeon)."]}}